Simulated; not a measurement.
{"material": "amorphous SiO₂/largely crystalline HfO₂ with an oxide layer of 50% Hg and 50% Yb", "family": "dipole layers between amorphous silica and largely crystalline hafnia", "design": {"dopant": "Yb", "codopant": "Hg", "share": 50}, "added_cations_1e14_per_cm2": {"Hg": 3.63, "Yb": 3.63}, "method": "Learned potentials made this structure. NEP89 quenched the two films, and PET-MAD relaxed them, and then, with every mass set to 25 u, melted the middle of the stack at 5000 K, held it at 3200 K for 4.5 ps, cooled it to 1400 K in 9 ps and then to 100 K, and relaxed it. r²SCAN in VASP at 420 eV (PAW, Γ point, dipole correction) then relaxed it for up to 12 steps, towards 0.12 eV/Å. Atoms tagged 0 stayed where the potentials put them, and those tagged 2 moved as one body. A threshold shift is the vacuum step of a blank, which is the same stack with a layer of HfO₂, less this stack's. The learned potential is poor for open 4f shells, so it melted Lu in place of Yb, and only the DFT relaxation tells the two apart. There Yb is trivalent, with its 4f electrons held in the core, so their levels are left out of the gap. Our DFT code has no PAW file of Eu, Gd or Yb with 4f in the core, so VASP calculated these cells. The undoped ones are our DFT code's.", "check_against_measurements": "This method missed its check: for six elements, differences between mean shifts were 0.32 V off, where 0.25 was allowed and predicting no change gives 0.44. That supports a large change's direction, and not its size. The other quantities are unchecked. No measured shift was compared for Hg. No measured shift was compared for Yb.", "limits": "There is no silicon channel, gate metal or fixed charge, and the layer was put at the interface by hand. The potentials have no explicit long-range electrostatics. PET-MAD's energies favour large dipoles more than r²SCAN's do, so it probably exaggerates differences between layers. The slab's free faces can set its gap. The melt's height is fixed by an assumed volume for each oxide, which the added thickness mostly repeats.", "note": "This is one small glass. Its step scatters from glass to glass by 0.6 to 1.2 V, depending on the layer, so only the mean of many is a prediction. A state's shares are of its weight inside VASP's PAW spheres, and another division would give other shares.", "zero_of_the_shifts": "The blank only adds HfO₂ to HfO₂, which should shift nothing, yet its vacuum step lies 0.26 ± 0.05 V from that of the stack with no layer, for an unknown cause. So the zero of these shifts is unsure by about that much, and those from the blank were mostly more negative than the measured ones.", "r2SCAN": {"vacuum_step_hafnia_less_silica_eV": -1.403, "slab_gap_eV": 0.394, "highest_filled_state_shares": {"O": 0.85, "Si": 0.0, "Hf": 0.01, "Yb": 0.12, "Hg": 0.01}, "lowest_empty_state_shares": {"O": 0.94, "Si": 0.0, "Hf": 0.03, "Yb": 0.02, "Hg": 0.0}, "threshold_shift_V": 0.655, "largest_force_left_eV_per_angstrom": 1.254, "dopants": {"Hg": {"effective_coordination_number": 4.42, "oxygen_bond_angstrom": 2.417, "share_of_its_oxygens_on_Si": 0.38, "share_of_its_oxygens_on_Hf": 0.62}, "Yb": {"effective_coordination_number": 4.97, "oxygen_bond_angstrom": 2.16, "share_of_its_oxygens_on_Si": 0.17, "share_of_its_oxygens_on_Hf": 0.78}}, "Si_O_Si_bridges": 44, "oxygens_on_one_Si": 8, "O_O_bonds": 0}, "structure_from_the_learned_potentials": {"cell_angstrom": [10.5, 10.5, 29.0], "elements": "O Si Si O Si Si O O O O O O O O Si Si O Si O O Si O Si O O O O O O O O O Si Si Si Si O Si O O O O O O O O O Si Si Si O O Si O Si Si Si O O Si O Si O O O O O O O O Si O O O O Hf O Hf Hf O O Hf O O Hf O O O O O O O O O Hf O O O O Hf Hf O Hf Hf Hf O O Hf O Hf O O Hf Hf Hf O Hf O Hf Hf O Hf O O O O O O O O O O O O Hf O O Hf O O Hf Hf O O Yb O O O O O O O Hg O Hg Yb Yb O Hg O Yb Hg", "tags": "001111010100100111101010100001111000001110011111100001000101111000001001212112212111211222221112121212211222212222211212111111122121111222211212111111111111111111", "positions_angstrom": [[3.792, 8.636, 7.817], [7.759, 6.128, 6.084], [9.64, 1.195, 9.665], [7.315, 7.114, 11.709], [0.007, 8.734, 9.063], [2.074, 9.388, 11.12], [2.529, 9.743, 5.888], [4.47, 5.065, 10.042], [0.84, 8.974, 7.691], [9.584, 7.431, 9.002], [9.82, 1.981, 8.219], [0.315, 0.647, 6.199], [1.121, 8.479, 10.189], [5.934, 2.507, 5.793], [5.158, 8.145, 8.558], [6.419, 8.45, 11.491], [6.794, 1.407, 12.972], [3.164, 1.162, 9.234], [4.358, 3.332, 11.939], [5.305, 6.587, 8.176], [0.723, 1.24, 12.234], [7.894, 6.068, 7.695], [5.431, 4.081, 10.963], [7.062, 10.428, 5.748], [6.197, 3.131, 9.899], [6.581, 5.103, 5.636], [7.075, 1.338, 7.946], [5.059, 8.904, 5.51], [7.426, 7.683, 5.675], [5.487, 8.34, 10.133], [2.999, 8.33, 11.848], [5.979, 0.692, 10.48], [7.39, 5.87, 12.746], [0.003, 4.905, 6.223], [1.467, 10.311, 6.972], [2.9, 5.617, 6.017], [6.392, 8.9, 7.815], [5.436, 4.038, 6.101], [1.981, 4.526, 11.663], [4.499, 7.625, 16.159], [8.343, 1.468, 10.608], [0.161, 3.307, 6.069], [8.515, 2.015, 5.896], [6.511, 4.71, 11.993], [1.115, 10.171, 12.155], [0.338, 1.666, 10.667], [2.842, 2.568, 9.974], [7.197, 0.743, 11.572], [6.05, 1.665, 9.196], [7.073, 1.446, 6.327], [10.377, 5.223, 7.821], [4.625, 1.343, 8.525], [3.629, 8.592, 6.181], [8.911, 5.053, 10.03], [6.535, 8.962, 6.176], [9.963, 1.967, 6.599], [4.356, 5.309, 8.44], [9.512, 6.603, 17.17], [9.2, 5.596, 5.501], [2.79, 3.141, 11.508], [3.003, 10.436, 10.278], [3.88, 8.344, 13.201], [9.684, 10.1, 9.351], [1.372, 5.433, 5.549], [4.016, 4.548, 5.43], [2.956, 5.472, 7.642], [5.168, 4.098, 7.716], [2.117, 0.875, 8.046], [10.122, 1.563, 13.308], [3.246, 7.139, 5.609], [9.157, 5.873, 8.674], [7.526, 9.637, 11.636], [4.384, 7.273, 23.57], [7.808, 2.212, 15.918], [0.887, 10.087, 23.525], [6.147, 10.369, 19.441], [4.347, 8.988, 19.882], [0.886, 3.468, 22.035], [4.387, 8.719, 22.048], [7.842, 3.697, 19.856], [6.138, 4.882, 21.554], [4.403, 2.369, 18.112], [3.838, 6.775, 13.665], [7.97, 6.256, 19.575], [4.385, 3.467, 22.038], [2.135, 2.047, 12.518], [3.444, 9.45, 14.236], [6.138, 10.132, 21.564], [0.885, 4.833, 23.51], [7.884, 10.087, 23.525], [7.888, 4.834, 23.511], [2.636, 4.881, 21.555], [0.862, 1.01, 19.662], [0.591, 6.332, 19.444], [2.631, 10.39, 19.448], [7.883, 2.029, 23.566], [6.148, 1.204, 17.922], [7.883, 7.274, 23.569], [7.876, 8.956, 19.929], [6.135, 6.129, 23.14], [7.843, 7.733, 18.226], [4.384, 2.027, 23.569], [0.886, 8.721, 22.051], [0.902, 2.514, 18.142], [4.957, 6.105, 15.07], [2.637, 2.353, 21.753], [9.636, 7.606, 21.759], [7.886, 8.72, 22.049], [9.635, 10.133, 21.569], [6.135, 5.039, 19.326], [6.135, 7.606, 21.758], [2.635, 10.134, 21.566], [9.635, 6.128, 23.14], [9.634, 0.886, 23.15], [2.635, 6.129, 23.14], [0.812, 3.723, 19.869], [7.849, 2.405, 17.999], [0.886, 2.029, 23.565], [9.642, 10.408, 19.402], [6.135, 0.882, 23.147], [2.664, 9.126, 17.82], [9.581, 4.992, 19.425], [0.806, 10.332, 15.73], [4.644, 4.103, 14.978], [2.576, 1.21, 17.86], [6.192, 8.965, 17.993], [0.876, 2.777, 16.01], [9.635, 2.354, 21.755], [4.39, 10.085, 23.522], [4.495, 3.676, 19.862], [4.387, 4.833, 23.511], [4.506, 6.247, 19.572], [6.252, 6.436, 17.724], [0.966, 8.951, 19.856], [0.896, 7.788, 18.154], [9.636, 4.881, 21.553], [6.134, 2.354, 21.754], [7.884, 3.468, 22.036], [2.636, 7.607, 21.758], [4.364, 1.0, 19.651], [4.425, 7.68, 18.14], [2.636, 0.884, 23.148], [9.595, 8.935, 18.015], [0.886, 7.273, 23.57], [2.634, 5.154, 19.388], [2.697, 3.676, 17.889], [6.105, 3.7, 17.794], [9.678, 1.239, 17.742], [4.374, 1.578, 15.99], [7.94, 0.987, 19.595], [5.427, 8.639, 12.742], [6.693, 6.253, 14.179], [7.703, 9.284, 14.979], [2.563, 6.661, 17.84], [0.153, 4.759, 10.969], [2.815, 10.369, 15.971], [6.01, 2.262, 14.803], [8.9, 5.465, 13.257], [2.706, 3.396, 15.334], [9.583, 3.755, 17.888], [9.931, 1.298, 15.39], [9.21, 5.932, 15.26]]}, "structure_after_r2SCAN": {"cell_angstrom": [10.5, 10.5, 29.0], "elements": "O Si Si O Si Si O O O O O O O O Si Si O Si O O Si O Si O O O O O O O O O Si Si Si Si O Si O O O O O O O O O Si Si Si O O Si O Si Si Si O O Si O Si O O O O O O O O Si O O O O Hf O Hf Hf O O Hf O O Hf O O O O O O O O O Hf O O O O Hf Hf O Hf Hf Hf O O Hf O Hf O O Hf Hf Hf O Hf O Hf Hf O Hf O O O O O O O O O O O O Hf O O Hf O O Hf Hf O O Yb O O O O O O O Hg O Hg Yb Yb O Hg O Yb Hg", "tags": "001111010100100111101010100001111000001110011111100001000101111000001001212112212111211222221112121212211222212222211212111111122121111222211212111111111111111111", "positions_angstrom": [[3.792, 8.636, 7.817], [7.759, 6.128, 6.084], [9.68, 1.124, 9.597], [7.3, 7.023, 11.592], [0.008, 8.713, 9.052], [2.146, 9.344, 11.104], [2.529, 9.743, 5.888], [4.474, 5.034, 10.045], [0.84, 8.974, 7.691], [9.609, 7.4, 9.042], [9.82, 1.981, 8.219], [0.315, 0.647, 6.199], [1.124, 8.514, 10.2], [5.934, 2.507, 5.793], [5.158, 8.145, 8.558], [6.445, 8.387, 11.436], [6.878, 1.303, 12.859], [3.178, 1.125, 9.221], [4.403, 3.24, 11.92], [5.305, 6.587, 8.176], [0.782, 1.167, 12.109], [7.894, 6.068, 7.695], [5.441, 4.024, 10.916], [7.062, 10.428, 5.748], [6.214, 3.083, 9.869], [6.581, 5.103, 5.636], [7.075, 1.338, 7.946], [5.059, 8.904, 5.51], [7.426, 7.683, 5.675], [5.451, 8.337, 10.14], [2.998, 8.234, 11.883], [6.059, 0.606, 10.405], [7.521, 5.731, 12.537], [0.003, 4.905, 6.223], [1.467, 10.311, 6.972], [2.9, 5.617, 6.017], [6.392, 8.9, 7.815], [5.436, 4.038, 6.101], [2.039, 4.501, 11.655], [4.622, 7.774, 15.59], [8.425, 1.435, 10.574], [0.161, 3.307, 6.069], [8.515, 2.015, 5.896], [6.569, 4.582, 11.92], [1.304, 10.135, 12.235], [0.478, 1.461, 10.52], [2.857, 2.531, 9.966], [7.293, 0.65, 11.464], [6.057, 1.637, 9.164], [7.073, 1.446, 6.327], [10.377, 5.223, 7.821], [4.625, 1.343, 8.525], [3.629, 8.592, 6.181], [8.905, 5.02, 10.014], [6.535, 8.962, 6.176], [9.963, 1.967, 6.599], [4.356, 5.309, 8.44], [9.586, 6.454, 16.84], [9.2, 5.596, 5.501], [2.828, 3.114, 11.48], [3.092, 10.376, 10.273], [4.004, 7.899, 13.106], [9.611, 10.037, 9.279], [1.372, 5.433, 5.549], [4.016, 4.548, 5.43], [2.956, 5.472, 7.642], [5.168, 4.098, 7.716], [2.117, 0.875, 8.046], [10.034, 1.502, 13.0], [3.246, 7.139, 5.609], [9.157, 5.873, 8.674], [7.585, 9.539, 11.583], [4.286, 7.153, 23.04], [7.787, 2.257, 15.554], [0.788, 9.967, 22.995], [6.066, 10.297, 18.962], [4.191, 8.886, 19.355], [0.788, 3.347, 21.505], [4.288, 8.599, 21.518], [7.748, 3.626, 19.337], [6.04, 4.762, 21.023], [4.297, 2.272, 17.658], [4.147, 6.331, 13.396], [7.78, 6.138, 18.868], [4.287, 3.346, 21.507], [2.144, 2.022, 12.492], [3.407, 8.63, 14.504], [6.04, 10.012, 21.033], [0.787, 4.712, 22.98], [7.785, 9.966, 22.994], [7.79, 4.714, 22.98], [2.538, 4.761, 21.024], [0.763, 0.932, 19.198], [0.553, 6.241, 18.994], [2.505, 10.302, 18.993], [7.785, 1.909, 23.036], [6.079, 1.142, 17.44], [7.785, 7.153, 23.038], [7.804, 8.844, 19.384], [6.036, 6.009, 22.61], [7.781, 7.724, 17.681], [4.285, 1.907, 23.038], [0.788, 8.6, 21.52], [0.806, 2.438, 17.7], [5.262, 5.869, 14.986], [2.538, 2.232, 21.223], [9.538, 7.486, 21.228], [7.787, 8.6, 21.519], [9.536, 10.012, 21.038], [6.006, 4.908, 18.873], [6.036, 7.486, 21.227], [2.537, 10.013, 21.036], [9.536, 6.007, 22.61], [9.536, 0.765, 22.619], [2.537, 6.008, 22.61], [0.724, 3.656, 19.352], [7.786, 2.327, 17.598], [0.787, 1.909, 23.034], [9.561, 10.305, 18.928], [6.037, 0.761, 22.617], [2.56, 9.061, 17.303], [9.508, 4.942, 18.914], [0.703, 10.31, 15.241], [4.686, 4.013, 14.8], [2.458, 1.115, 17.401], [6.055, 8.831, 17.562], [0.798, 2.673, 15.568], [9.536, 2.234, 21.224], [4.291, 9.965, 22.992], [4.412, 3.596, 19.349], [4.288, 4.712, 22.98], [4.462, 6.209, 18.944], [6.074, 6.359, 16.869], [0.863, 8.868, 19.32], [0.769, 7.653, 17.666], [9.538, 4.761, 21.022], [6.035, 2.233, 21.224], [7.786, 3.348, 21.505], [2.538, 7.487, 21.228], [4.267, 0.891, 19.14], [4.205, 7.711, 17.659], [2.537, 0.763, 22.618], [9.506, 8.844, 17.506], [0.787, 7.153, 23.039], [2.552, 5.073, 18.881], [2.618, 3.562, 17.418], [6.006, 3.636, 17.315], [9.598, 1.148, 17.295], [4.247, 1.458, 15.547], [7.854, 0.88, 19.133], [5.454, 8.573, 12.717], [6.938, 6.034, 14.05], [7.686, 9.158, 14.724], [2.488, 6.588, 17.267], [0.188, 4.702, 10.923], [2.668, 10.408, 15.591], [5.952, 2.167, 14.518], [9.065, 5.314, 12.918], [2.648, 3.386, 14.9], [9.519, 3.657, 17.431], [9.734, 1.316, 15.015], [9.397, 5.71, 14.928]]}, "run_times": ["melt and quench of 2 cells with the learned potential PET-MAD, 64 runs (162 atoms): 2,066 to 5,110 s each on 4 vCPUs (AMD EPYC, Intel Xeon).", "r²SCAN relaxation in VASP, 114 runs (162 atoms): 1,235 to 19,064 s each on 16 vCPUs (AMD EPYC, Intel Xeon).", "HSE06 single point in VASP, 3 runs (162 atoms): 1,603 to 1,974 s each on 16 vCPUs (AMD EPYC)."]}